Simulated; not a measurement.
{"formula": "Y", "space_group": "P6_3/mmc", "property": "the elastic constants, and the bulk, shear and Young's moduli", "method": {"name": "small strains, starting from the crystal as relaxed in r²SCAN", "program": "VASP 6.6.1", "run_in": "r²SCAN", "as_run": ["VASP strained the relaxed crystal, in r²SCAN."], "in_general": "The cell is strained slightly along each independent direction, its atoms are relaxed, and the elastic constants are read from the stresses, in the ground state's own method and magnetic order. The moduli are Hill's means for a dense polycrystal at 0 K. They say how a perfect crystal gives at first, and nothing of when it yields or breaks. Our DFT code, VASP or ABINIT gives the forces and stresses, and our own scripts fit the constants to them. Outside our DFT code they also relax the atoms, and they correct VASP's stress for its cutoff."}, "notes": ["VASP strained the relaxed crystal, in r²SCAN."], "structure": {"cell": {"a": 3.641, "c": 5.885}, "sites": [["Y", "2c", "1/3", "2/3", 0.25]], "relaxed_in": "r²SCAN", "starting_structure": "a measured one from the Crystallography Open Database"}, "values": {"bulk_modulus_in_GPa": 42, "shear_modulus_in_GPa": 29, "Young's_modulus_in_GPa": 70}, "notes_on_the_results": {"notes": ["Elastic constants in GPa (atoms relaxed under strains of about 2%, x along a and y in the plane of a and b): C₁₁ = 83.1, C₁₂ = 29.1, C₁₃ = 16.7, C₃₃ = 83.9, C₄₄ = 27.3.", "A polycrystal, by Hill's mean: bulk modulus 41.6 GPa, shear modulus 28.7 GPa, Young's modulus 69.9 GPa, Poisson's ratio 0.22."]}, "run_times": {"this_calculation": ["The learned potential PET-OMat, finite-difference Hessian to precondition DFT's relaxation, 5 runs (2 atoms): 1 to 10 s each on 4 vCPUs (AMD EPYC), summing to 23 s.", "VASP, r²SCAN relaxation in a fixed cell for the elastic constants, 3 runs (2 atoms, 6,776 k-points, spin-polarised, 1 step): 1.8 to 3.9 min each on 16 vCPUs (AMD EPYC), summing to 7.7 min.", "VASP, r²SCAN relaxation in a fixed cell for the elastic constants, 2 runs (2 atoms, 6,776 k-points, spin-polarised, 3 steps): 31 to 38 min each on 32 vCPUs (Intel Xeon).", "Together these used 39 vCPU-hours."]}}